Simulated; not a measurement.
{"series": "Exchange of Br in SbBr3 with a co-reactant, in the gas", "what_changes": "the co-reactant", "about": "These values are gathered from the members' own records, and the series may have further members that aren't given here. A pair of members is compared in the methods that have both. The methods disagree on it if two put it in opposite orders, each by more than any stated margin, and it's otherwise too close to tell if one is within that margin. Signs are counted likewise. A percentage is null where the mean size is within the margin. Agreement between methods doesn't show that they're right.", "quantities": [{"quantity": "the reaction's enthalpy at 298 K, in kJ/mol", "methods_and_checks": ["Single points, in Gaussian bases, on PBE0-D3(BJ) structures, with shared vibrational and spin–orbit terms. CCSD(T) is in a triple-zeta basis, with MP2's correction to quadruple zeta. A member may never have been made. The check that follows covers only the members that are marked as within it. On 30 measured exchange enthalpies (nearly all the mean, per ligand, of replacing all of a centre's halides, methyls or hydrides with HF or water), ωB97M-V is off by a mean of 5 kJ/mol (11%), and passes the marks that were set beforehand."], "members": [{"member": "HF, which leaves F on the centre and gives H–Br", "ωB97M-V": 22.2, "PBE0-D3(BJ)": 35.2, "r²SCAN-D4": 21.9, "ωB97M(2)": 25.3, "CCSD(T)": 31.2}, {"member": "NH3, which leaves NH2 on the centre and gives H–Br", "ωB97M-V": 74.7, "PBE0-D3(BJ)": 82.7, "r²SCAN-D4": 80.5, "ωB97M(2)": 75.9, "CCSD(T)": 74.1}, {"member": "H2O, which leaves OH on the centre and gives H–Br", "ωB97M-V": 48.4, "PBE0-D3(BJ)": 59.1, "r²SCAN-D4": 50.7, "ωB97M(2)": 49.5, "CCSD(T)": 51.5}], "agreement": {"margin": 4.0, "all methods": {"on_each_member's_sign": {"agree": 3, "disagree": 0}, "on_each_pair's_order": {"agree": 3, "disagree": 0}}, "PBE0-D3(BJ) against ωB97M-V": {"on_each_member's_sign": {"agree": 3, "disagree": 0}, "on_each_pair's_order": {"agree": 3, "disagree": 0}, "mean_difference": 10.6, "mean_absolute_difference_as_percent_of_the_mean_size": 21.8, "mean_absolute_difference_in_changes_between_members_as_percent_of_their_mean_size": 9.5}, "r²SCAN-D4 against ωB97M-V": {"on_each_member's_sign": {"agree": 3, "disagree": 0}, "on_each_pair's_order": {"agree": 3, "disagree": 0}, "mean_difference": 2.6, "mean_absolute_difference_as_percent_of_the_mean_size": 5.8, "mean_absolute_difference_in_changes_between_members_as_percent_of_their_mean_size": 11.6}, "ωB97M(2) against ωB97M-V": {"on_each_member's_sign": {"agree": 3, "disagree": 0}, "on_each_pair's_order": {"agree": 3, "disagree": 0}, "mean_difference": 1.8, "mean_absolute_difference_as_percent_of_the_mean_size": 3.7, "mean_absolute_difference_in_changes_between_members_as_percent_of_their_mean_size": 3.8}, "CCSD(T) against ωB97M-V": {"on_each_member's_sign": {"agree": 3, "disagree": 0}, "on_each_pair's_order": {"agree": 3, "disagree": 0}, "mean_difference": 3.83, "mean_absolute_difference_as_percent_of_the_mean_size": 8.7, "mean_absolute_difference_in_changes_between_members_as_percent_of_their_mean_size": 18.3}}}, {"quantity": "the saddle point's enthalpy over the separate reactants at 298 K, in kJ/mol", "methods_and_checks": ["Single points, in Gaussian bases, on PBE0-D3(BJ) structures, with shared vibrational and spin–orbit terms. CCSD(T) is in a triple-zeta basis, with MP2's correction to quadruple zeta. A member may never have been made. The check that follows covers only the members that are marked as within it. A check on 9 measured activation energies (of β-hydride elimination from alkyls of B, Al and Ga, and of the decay of SiH4, Si2H6 and GeH4) missed its marks, as only 5 gave a saddle in PBE0. With ωB97M-V added for such saddles, 9 of the same cases give one, and ωB97M-V is off by a mean of 10 kJ/mol (6.3%), and most on Si2H6, whose saddle lies under its products. Its changes between like molecules are 83% off, and too few are clear for a verdict. Any complex of the two reactants isn't calculated here. Where a Lewis acid meets a base such as NH3 or H2O, the barrier from their complex can be higher by 100 kJ/mol or more."], "members": [{"member": "HF, which leaves F on the centre and gives H–Br", "ωB97M-V": 59.0, "PBE0-D3(BJ)": 55.4, "r²SCAN-D4": 41.1, "ωB97M(2)": 64.4, "CCSD(T)": 69.5}, {"member": "NH3, which leaves NH2 on the centre and gives H–Br", "note": "PBE0-D3(BJ) gave no saddle here that could be followed down to both sides, so for this barrier the structures and vibrations of the saddle and the reactants are ωB97M-V's. In enthalpy the saddle lies below the separate products, so parting those takes more than this barrier.", "ωB97M-V": 54.6, "PBE0-D3(BJ)": 48.0, "r²SCAN-D4": 45.1, "ωB97M(2)": 54.9, "CCSD(T)": 51.9}, {"member": "H2O, which leaves OH on the centre and gives H–Br", "note": "In enthalpy the saddle lies below the separate products, so parting those takes more than this barrier.", "ωB97M-V": 47.8, "PBE0-D3(BJ)": 44.3, "r²SCAN-D4": 34.6, "ωB97M(2)": 49.2, "CCSD(T)": 51.0}], "agreement": {"margin": 4.0, "all methods": {"on_each_member's_sign": {"agree": 3, "disagree": 0}, "on_each_pair's_order": {"agree": 1, "disagree": 0, "too_close_to_tell": 2}}, "PBE0-D3(BJ) against ωB97M-V": {"on_each_member's_sign": {"agree": 3, "disagree": 0}, "on_each_pair's_order": {"agree": 2, "disagree": 0, "too_close_to_tell": 1}, "mean_difference": -4.57, "mean_absolute_difference_as_percent_of_the_mean_size": 8.5, "mean_absolute_difference_in_changes_between_members_as_percent_of_their_mean_size": 27.7}, "r²SCAN-D4 against ωB97M-V": {"on_each_member's_sign": {"agree": 3, "disagree": 0}, "on_each_pair's_order": {"agree": 2, "disagree": 0, "too_close_to_tell": 1}, "mean_difference": -13.5, "mean_absolute_difference_as_percent_of_the_mean_size": 25.2, "mean_absolute_difference_in_changes_between_members_as_percent_of_their_mean_size": 75.0}, "ωB97M(2) against ωB97M-V": {"on_each_member's_sign": {"agree": 3, "disagree": 0}, "on_each_pair's_order": {"agree": 3, "disagree": 0}, "mean_difference": 2.37, "mean_absolute_difference_as_percent_of_the_mean_size": 4.4, "mean_absolute_difference_in_changes_between_members_as_percent_of_their_mean_size": 45.5}, "CCSD(T) against ωB97M-V": {"on_each_member's_sign": {"agree": 3, "disagree": 0}, "on_each_pair's_order": {"agree": 2, "disagree": 0, "too_close_to_tell": 1}, "mean_difference": 3.67, "mean_absolute_difference_as_percent_of_the_mean_size": 10.2, "mean_absolute_difference_in_changes_between_members_as_percent_of_their_mean_size": 117.9}}}]}